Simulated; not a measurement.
{"formula": "Pd14Te", "space_group": "P-1", "property": "relaxed structure and formation energy", "method": {"name": "r²SCAN", "program": "dft", "known_error": "On alloys and other crystals with few anions or none in our tests, it missed measured formation enthalpies by 0.05 eV per atom and volumes by 1.5% on average. Its competing phases and elements may have used any of our builds. Put on one zero, their energies agreed within 0.13 meV per atom in nine of ten, but about one magnetic run in fifty ended in another state."}, "notes": ["The values with spin–orbit coupling rest on a further run, with no atom moved and the spins started along c. All the others leave it out.", "The hull is built from a list of measured and predicted phases of these elements, in the same method. Most of those were relaxed by a learned potential and then loosely by DFT, which in a few left the potential's cell as it was.", "In our tests the cohesive energies of 22 transition metals missed by 0.4 eV per atom on average, and a compound carries its elements' errors in proportion.", "The states at the Fermi level are averaged over about 0.1 eV.", "A label such as Pd1 counts that element's sites, in the structure's order.", "The formation energy is relative to fcc Pd (ferromagnetic in r²SCAN, unlike the real metal; the moments lower that metal by about 10 meV per Pd atom) and trigonal Te.", "Our list of phases has no other structure of this formula, so none was compared."], "caution": "Some of these results are doubtful; see the notes after them.", "structure": {"cell": {"a": 4.822, "b": 7.444, "c": 13.04, "alpha": 81.13, "beta": 90.12, "gamma": 90.8}, "sites": [["Pd", "2i", 0.0829, -0.08, 0.4146], ["Pd", "2i", 0.0755, 0.116, 0.2128], ["Pd", "2i", 0.0825, 0.316, 0.0169], ["Pd", "2i", 0.093, 0.5148, 0.8214], ["Pd", "2i", 0.1017, 0.7134, 0.6225], ["Pd", "2i", 0.2424, 0.5599, 0.4461], ["Pd", "2i", 0.2405, 0.7525, 0.2444], ["Pd", "2i", 0.2471, 0.95, 0.0488], ["Pd", "2i", 0.2577, 0.1492, 0.8533], ["Pd", "2i", 0.2555, 0.3463, 0.6561], ["Pd", "2i", 0.4037, 0.3866, 0.2766], ["Pd", "2i", 0.412, 0.5834, 0.0808], ["Pd", "2i", 0.4215, 0.7846, 0.8849], ["Pd", "2i", 0.4257, 0.9842, 0.6863], ["Te", "2i", 0.384, 0.2182, 0.4767]], "relaxed_in": "r²SCAN", "before_relaxation": {"source": "a calculated one from the Open Quantum Materials Database", "space_group": "P-1", "cell": {"a": 4.79, "b": 7.313, "c": 13.701, "alpha": 88.17, "beta": 86.54, "gamma": 89.05}, "sites": [["Pd", "2i", 0.0378, 0.0134, 0.402], ["Pd", "2i", 0.0591, 0.166, 0.2064], ["Pd", "2i", 0.0828, 0.3203, 0.0162], ["Pd", "2i", 0.1059, 0.4707, 0.8259], ["Pd", "2i", 0.131, 0.6237, 0.6373], ["Pd", "2i", 0.1996, 0.6504, 0.4368], ["Pd", "2i", 0.2189, 0.8088, 0.2407], ["Pd", "2i", 0.2432, 0.9616, 0.0477], ["Pd", "2i", 0.2712, 0.1148, 0.8548], ["Pd", "2i", 0.2907, 0.2623, 0.6591], ["Pd", "2i", 0.3851, 0.4528, 0.2689], ["Pd", "2i", 0.4054, 0.6037, 0.0793], ["Pd", "2i", 0.4291, 0.7563, 0.8884], ["Pd", "2i", 0.4521, 0.9106, 0.6945], ["Te", "2i", 0.3404, 0.2839, 0.4591]]}}, "values": {"formation_energy_eV_per_atom": -0.068, "energy_above_hull_meV_per_atom": 15, "cohesive_energy_eV_per_atom": 4.05, "band_gap_eV": 0.0, "states_at_fermi_level_per_eV_per_atom": 1.15, "unenhanced_sommerfeld_coefficient_mJ_per_K2_per_mol_of_atoms": 2.72, "density_g_per_cm3": 11.62, "volume_Å3_per_atom": 15.41, "magnetic_order": "ferromagnetic", "kind_of_order_is_decided_in_this_method": false, "net_moment_μB_per_formula_unit": 3.27, "formation_energy_with_spin_orbit_eV_per_atom": -0.066, "band_gap_with_spin_orbit_eV": 0.0, "states_at_fermi_level_with_spin_orbit_per_eV_per_atom": 1.18, "dimensions_of_bonding": 3, "is_polar": false, "nearest_neighbours_Å": {"Pd–Te": 2.61, "Pd–Pd": 2.74}, "neighbours": {"Pd1": "9 Pd at 2.74 to 2.91 Å and 3 Te (1 at 2.76, 1 at 2.86 and 1 at 3.05 Å)", "Pd2, Pd3, Pd4, Pd7, Pd8, Pd9, Pd12 and Pd13": "12 Pd at 2.74 to 2.85 Å [cuboctahedron]", "Pd5 and Pd6": "2 Te at 2.61 to 2.80 Å and 10 Pd at 2.76 to 2.95 Å", "Pd10 and Pd11": "1 Te at 2.72 to 2.74 Å and 11 Pd at 2.74 to 2.95 Å", "Pd14": "10 Pd at 2.74 to 2.86 Å and 2 Te at 2.94 and 3.01 Å", "Te": "11 Pd at 2.61 to 3.05 Å"}, "lowest_mixture_of_other_formulas": [{"formula": "Pd", "share_of_atoms": 0.6}, {"formula": "Pd5Te", "space_group": "C2/m", "share_of_atoms": 0.4, "formation_energy_eV_per_atom": -0.208, "structure_is_by_analogy": true}], "energy_above_that_mixture_meV_per_atom": 15}, "notes_on_the_results": {"notes": ["DFT reaches this structure both by itself and after a learned potential has taken the relaxation's first steps. No distortion of lower symmetry was looked for, except any that an order of spins or orbitals brings, so the crystal may be unstable against one.", "The crystal's relaxation moved far from the starting structure.", "Through their 1 to 3 Te, Pd1, Pd5, Pd6, Pd10, Pd11 and Pd14 each share edges with 0 to 5 Pd, and corners with 10 to 20 Pd (Pd–Te–Pd 57 to 171°).", "The magnetic order is undecided, since the lowest states are too close to rank with confidence. DFT often gives a metal weak moments that the real one lacks, so this one's may not be real."]}, "run_times": {"relaxation_and_ground_state": ["The learned potential PET-MAD, first guess at the structure, which DFT may not use (30 atoms): 18 s on 4 vCPUs (Intel Xeon).", "r²SCAN single point, 22 runs (30 atoms, spin-polarised): from 72 s (24 k-points) to 15 min (72 k-points, light settings) on 4 vCPUs, summing to 92 min.", "r²SCAN single point, 7 runs (light settings): from 3 s (30 atoms, 80 k-points) to 8 s (60 atoms, 40 k-points, spin-polarised) on one H100 GPU, summing to 41 s.", "r²SCAN single point, 19 runs (spin-polarised): from 36 s (30 atoms, 80 k-points, light settings) to 3.8 min (60 atoms, 40 k-points, light settings) on 16 vCPUs, summing to 35 min.", "r²SCAN relaxation, 2 runs (30 atoms, spin-polarised): 6 s (30 k-points, 7 steps) and 8 s (96 k-points, 5 steps) on one H100 GPU.", "r²SCAN relaxation (30 atoms, 30 k-points, spin-polarised, 2 steps): 26 s on 16 vCPUs (AMD EPYC).", "r²SCAN single point, 12 runs (spin-polarised, light settings): from 7.5 min (60 atoms, 40 k-points) to 17 min (60 atoms, 48 k-points) on 16 vCPUs, summing to 2.2 h.", "r²SCAN single point, 4 runs (spin-polarised, light settings): from 42 s (30 atoms, 80 k-points) to 56 s (60 atoms, 48 k-points) on one H100 GPU, summing to 3.5 min.", "r²SCAN single point (30 atoms, 72 k-points, spin-polarised, light settings): 1.9 h on 4 vCPUs (Intel Xeon 6975P-C).", "r²SCAN single point with band energies, 2 runs (30 atoms, 200 k-points, bands at 128 k-points, spin-polarised): 4.1 to 4.2 min each on 16 vCPUs (AMD EPYC).", "r²SCAN single point with density of states (30 atoms, 48 k-points, 384-point k-mesh for the density of states, spin-polarised): 7 s on one H100 GPU.", "r²SCAN+SOC single point with density of states (30 atoms, 48 k-points, 384-point k-mesh for the density of states): 7.7 min on 16 vCPUs (AMD EPYC).", "Together these used 62 vCPU-hours and 4.5 min of an H100."]}}